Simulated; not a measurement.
{"reaction": "SnCl4(py) → SnCl4 + pyridine", "what": "Loss of py from tetrachloro(pyridine)tin as a neutral molecule, in the gas", "ligands": {"py": "pyridine"}, "about": "Each species is calculated as one uncharged molecule in vacuum, in its lowest form found, whatever its form in a real solid, liquid or vapour. Molecules are chosen to fill series, and some have never been made.", "series": ["Loss of py from MCl4(py) as a neutral molecule, in the gas", "Loss of L from SnCl4L as a neutral molecule, in the gas"], "method": {"program": "The DFT code, in Gaussian basis sets, with all electrons and scalar relativity (X2C).", "structures": "Shapes, conformers and spins were searched with the learned potential OrbMol-v2. The lowest few of each spin were then relaxed in PBE0-D3(BJ), which also gave the harmonic vibrations. That used x2c-TZVPPall on C and H, and the energies' basis on other atoms.", "energies": "Single points on those structures, each with a search for lower electronic states, in x2c-TZVPPall (quadruple zeta from K on) with added diffuse functions, and with no counterpoise correction. Open shells are unrestricted, and so is a singlet where that lowers it. Each species has the spin that is lowest in ωB97M-V, which is the main method. ωB97M(2) is a double hybrid.", "CCSD(T)": "On restricted Hartree–Fock orbitals, in x2c-TZVPPall, plus MP2's change on going to x2c-QZVPPall with added diffuse functions. Hf to Hg instead have cc-pwCVTZ-PP and cc-pwCVQZ-PP, with core potentials. The valence is correlated, with any shells just under it, and the rest is frozen. It isn't extrapolated to a complete basis.", "thermal_terms": "An ideal gas at 1 bar, of rigid rotors with PBE0-D3(BJ)'s unscaled harmonic vibrations. The entropy of modes under about 100 cm⁻¹ is damped by Grimme's formula. Only one conformer counts, so entropies and free energies of floppy molecules are rough. All the methods share these terms, and the spin–orbit shift.", "charges_and_bond_orders": "Intrinsic charges and spin populations come from the DFT code's own form of intrinsic atomic orbitals, and bond orders are Wiberg–Mayer indices in similar orbitals.", "spin_orbit_coupling": "Its shift is that of self-consistent two-component PBE0, in a triple-zeta basis with spin–orbit core potentials on heavy atoms. A light degenerate radical has its first-order lowering instead, and a free F, Cl or Br atom has its hydride's shift plus that lowering (an atom's from the DFT code's built-in PBE atom)."}, "check_against_measurements": "This reaction counts as unchecked, as the check had too few cases like it. On 25 measured binding enthalpies of neutral ligands (mostly CO on transition metals, and amines and ethers on group 13), ωB97M-V is off by a mean of 13 kJ/mol (12%), and misses the marks that were set beforehand.", "check_of_the_search": "Of 139 random reactions that were searched again, with 2.5 times the effort and other random starts, 0 of 263 species and 2 of 32 saddles came out over 4 kJ/mol lower. The largest fall in a barrier was 41 kJ/mol (13%). The reaction enthalpies moved by a mean of 0.1 kJ/mol (0.04%). That leaves out 1 whose repeat hadn't ended.", "products_less_reactants": {"enthalpy_at_298_K_kJ_per_mol": {"ωB97M-V": 64.0, "PBE0-D3(BJ)": 64.2, "r²SCAN-D4": 66.9, "ωB97M(2)": 65.5, "CCSD(T)": 63.7}, "agreement": "The 5 values agree on its sign. They span 3 kJ/mol, or 5% of ωB97M-V's.", "its_parts_kJ_per_mol": {"ωB97M-V electronic energy": 71.4, "spin–orbit shift": -0.2, "PBE0-D3(BJ) zero-point energy": -6.0, "heating to 298 K": -1.3}, "PBE0-D3(BJ)_entropy_at_298_K_J_per_mol_K": 154, "ωB97M-V_Gibbs_energy_at_1_bar_kJ_per_mol": {"298 K": 18, "500 K": -15, "700 K": -48}, "D3(BJ)_dispersion's_part_of_PBE0's_value_kJ_per_mol": 20.4}, "the_broken_bond_in_PBE0-D3(BJ)": {"ligand": "py", "distances_Å": {"Sn–N": 2.362}, "bond_order": 0.34, "relaxed_force_constant_N_per_m": 63, "ligand's_intrinsic_charge_e": 0.24, "ligand's_Bader_charge_e": 0.14, "electronic_energy_to_part_the_unrelaxed_fragments_kJ_per_mol": 128, "their_relaxation_afterwards_kJ_per_mol": {"the rest": -55, "the ligand": -2}}, "ceilings_on_the_rate": {"method": "A rough ceiling, as no path was searched: the equilibrium constant, times the rate at which the two products would rejoin if every collision of hard spheres 5 Å across did so, and at most kT/h. A barrier to rejoining, a change of spin or the need to line up makes the real rate lower, perhaps by powers of ten. It's the forward rate alone, in the high-pressure limit, so a small molecule at a reactor's pressure can be far slower, and a surface far faster. The rates aren't checked against measurements, and an error of 10 kJ/mol changes one 8-fold at 300 °C. The methods share their entropies, whose error can be tenfold too, and isn't in the spread.", "200 °C": {"log10_of_the_rate_per_s": {"ωB97M-V": 10.9, "PBE0-D3(BJ)": 10.8, "r²SCAN-D4": 10.5, "ωB97M(2)": 10.7, "CCSD(T)": 10.9}, "spread_across_methods_in_powers_of_ten": 0.3, "in_ωB97M-V": {"set_by": "the products' parting", "ΔH_kJ_per_mol": 61, "log10_of_the_prefactor_of_exp(−ΔH/RT)_per_s": 17.6}}, "300 °C": {"log10_of_the_rate_per_s": {"ωB97M-V": 12.1, "PBE0-D3(BJ)": 12.1, "r²SCAN-D4": 11.8, "ωB97M(2)": 12.0, "CCSD(T)": 12.1}, "spread_across_methods_in_powers_of_ten": 0.3, "in_ωB97M-V": {"set_by": "the products' parting", "ΔH_kJ_per_mol": 60, "log10_of_the_prefactor_of_exp(−ΔH/RT)_per_s": 17.6}}, "400 °C": {"log10_of_the_rate_per_s": {"ωB97M-V": 13.0, "PBE0-D3(BJ)": 12.9, "r²SCAN-D4": 12.7, "ωB97M(2)": 12.8, "CCSD(T)": 13.0}, "spread_across_methods_in_powers_of_ten": 0.2, "in_ωB97M-V": {"set_by": "the products' parting", "ΔH_kJ_per_mol": 58, "log10_of_the_prefactor_of_exp(−ΔH/RT)_per_s": 17.5}}}, "species": [{"species": "SnCl4(py)", "name": "tetrachloro(pyridine)tin", "formula": "C5H5Cl4NSn", "spin": "singlet", "starts_relaxed": {"by the learned potential": 40, "by DFT, until clearly higher": 3}, "in_PBE0-D3(BJ)": {"bonds_to_the_centre": [{"ligand": "Cl", "count": 3, "distances_Å": {"Sn–Cl": 2.331}, "bond_order": 0.77, "relaxed_force_constant_N_per_m": 201, "ligand's_intrinsic_charge_e": -0.38}, {"ligand": "Cl", "count": 1, "distances_Å": {"Sn–Cl": 2.343}, "bond_order": 0.76, "relaxed_force_constant_N_per_m": 201, "ligand's_intrinsic_charge_e": -0.39}, {"ligand": "py", "count": 1, "distances_Å": {"Sn–N": 2.362}, "bond_order": 0.34, "relaxed_force_constant_N_per_m": 63, "ligand's_intrinsic_charge_e": 0.24}], "angles_degrees": {"Cl–Sn–Cl": [95, 96, 118, 119], "Cl–Sn–N": [83, 87, 178]}, "centre's_charge_e": {"intrinsic": 1.29, "Bader": 2.12}, "dipole_moment_D": 8.61, "highest_filled_level_eV": -8.38, "orbital_gap_eV": 5.93, "zero_point_energy_kJ_per_mol": 252.9, "entropy_at_298_K_J_per_mol_K": 491, "strongest_harmonic_infrared_bands_[cm⁻¹,km/mol]": [[356, 70], [376, 131], [712, 51], [1495, 42], [1679, 32]], "atoms_Å": "Sn 0.000 0.000 0.000; Cl 0.156 2.081 1.039; Cl -0.461 -0.054 -2.284; Cl -0.412 -1.896 1.292; Cl 2.306 -0.363 -0.196; C -2.739 1.537 -0.484; C -4.063 1.924 -0.478; C -4.982 1.148 0.209; C -4.539 0.013 0.865; C -3.195 -0.308 0.812; N -2.316 0.442 0.150; H -1.988 2.114 -1.008; H -4.360 2.819 -1.007; H -6.028 1.425 0.233; H -5.218 -0.625 1.414; H -2.797 -1.183 1.307"}}, {"species": "SnCl4", "name": "tin tetrachloride", "formula": "Cl4Sn", "spin": "singlet", "starts_relaxed": {"by the learned potential": 16, "by DFT, until clearly higher": 3}, "in_PBE0-D3(BJ)": {"bonds_to_the_centre": [{"ligand": "Cl", "count": 4, "distances_Å": {"Sn–Cl": 2.289}, "bond_order": 0.85, "relaxed_force_constant_N_per_m": 251, "ligand's_intrinsic_charge_e": -0.33}], "angles_degrees": {"Cl–Sn–Cl": [109, 110]}, "centre's_charge_e": {"intrinsic": 1.31, "Bader": 2.07}, "dipole_moment_D": 0.0, "highest_filled_level_eV": -9.78, "orbital_gap_eV": 6.59, "zero_point_energy_kJ_per_mol": 12.7, "entropy_at_298_K_J_per_mol_K": 364, "strongest_harmonic_infrared_bands_[cm⁻¹,km/mol]": [[123, 30], [403, 194]], "atoms_Å": "Sn 0.000 0.000 0.000; Cl -1.517 -1.010 -1.386; Cl 2.059 0.006 -1.000; Cl -0.657 2.154 0.410; Cl 0.115 -1.151 1.976"}}, {"species": "pyridine", "name": "pyridine", "formula": "C5H5N", "smiles": "c1ccncc1", "spin": "singlet"}], "run_times": ["search over shapes, conformers and spins, with the learned potential OrbMol-v2, 3 runs (5 to 16 atoms): 12 to 69 s each on 4 vCPUs (AMD EPYC).", "PBE0-D3(BJ) relaxations and vibrations, in the DFT code (16 atoms): 563 s on 8 vCPUs (AMD EPYC).", "single points in four functionals, with PBE0's charges and bond orders, in the DFT code (16 atoms): 219 s on 8 vCPUs (AMD EPYC).", "PBE0-D3(BJ) relaxations and vibrations, in the DFT code, 2 runs (5 to 11 atoms): 23 to 192 s each on 4 vCPUs (AMD EPYC).", "single points in four functionals, with PBE0's charges and bond orders, in the DFT code, 2 runs (5 to 11 atoms): 29 to 44 s each on 4 vCPUs (AMD EPYC).", "PBE0 single points without and with spin–orbit coupling, in the DFT code (16 atoms): 30 s on 8 vCPUs (AMD EPYC).", "CCSD(T) in a triple-zeta basis, and MP2 in a quadruple-zeta one, in the DFT code (16 atoms): 23 s on one H200.", "PBE0 single points without and with spin–orbit coupling, in the DFT code, 2 runs (5 to 11 atoms): 5 to 7 s each on 4 vCPUs (AMD EPYC).", "CCSD(T) in a triple-zeta basis, and MP2 in a quadruple-zeta one, in the DFT code (5 atoms): 21 s on 8 vCPUs (AMD EPYC).", "CCSD(T) in a triple-zeta basis, and MP2 in a quadruple-zeta one, in the DFT code (11 atoms): 17 s on 16 vCPUs (AMD EPYC).", "PBE0-D3(BJ) single points of the two unrelaxed fragments, in the DFT code (5 atoms): 9 s on 8 vCPUs (AMD EPYC)."]}